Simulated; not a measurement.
{"formula": "AgVP2Se6", "space_group": "P1", "property": "magnetic ground state among collinear orders", "method": {"name": "r²SCAN+rVV10", "program": "dft", "known_error": "On insulators without a U in our tests, it told rightly whether a magnet has a net moment or is an antiferromagnet in 124 of 135, missed measured ordered moments by 0.4 μB on average, and gave an order to 9 of 22 that really have none. Its competing phases and elements may have used one too. Put on one zero, their energies agreed within 0.13 meV per atom in nine of ten, but about one magnetic run in fifty ended in another state."}, "notes": ["The moments are spins alone, and a site's is that within a sphere whose radius is about 0.4 of its atom's shortest bond.", "A label such as Se5 counts that element's sites, in the structure's order.", "Without a U, the gap in r²SCAN+rVV10 of a compound with moments on an open d shell can be several times too narrow."], "caution": "Some of these results are doubtful; see the notes after them.", "structure": {"cell": {"a": 6.313, "b": 6.318, "c": 7.022, "alpha": 81.91, "beta": 73.29, "gamma": 60.95}, "sites": [["Ag", "1a", 0, 0, 0], ["V", "1a", 0.6994, 0.7005, 0.9998], ["P", "1a", 0.3044, 0.3454, 0.1645], ["P", "1a", 0.3992, 0.3553, 0.8364], ["Se", "1a", 0.08, 0.3854, 0.7493], ["Se", "1a", 0.3068, 0.9992, 0.2553], ["Se", "1a", 0.4654, 0.6709, 0.7554], ["Se", "1a", 0.5928, 0.3883, 0.2455], ["Se", "1a", 0.7404, 0.0046, 0.7371], ["Se", "1a", 0.9214, 0.657, 0.2596]], "relaxed_in": "r²SCAN+rVV10", "starting_structure": "a measured one from the Crystallography Open Database"}, "values": {"magnetic_order": "ferromagnetic", "kind_of_order_is_decided_in_this_method": false, "net_moment_μB_per_formula_unit": 2.0, "magnetisation_T": 0.099, "site_moments_μB": {"V": 1.84, "Se5": -0.04, "Se6": -0.04}, "list_of_orders_from_another_structure_or_filling": [{"order": "parallel spins", "energy_meV_per_magnetic_atom": 0}, {"order": "spins opposed in none of the V–V pairs at 6.32 Å, none at 6.37 Å and all at 7.03 Å", "energy_meV_per_magnetic_atom": 0.8}, {"order": "spins opposed in none of the V–V pairs at 6.32 Å, all at 6.37 Å and none at 7.03 Å", "energy_meV_per_magnetic_atom": 2.1}, {"order": "spins opposed in half of the V–V pairs at 6.32 Å, 1/4 at 6.37 Å and none at 7.03 Å", "energy_meV_per_magnetic_atom": 3.5}, {"order": "spins opposed in all of the V–V pairs at 6.32 Å, half at 6.37 Å and none at 7.03 Å", "energy_meV_per_magnetic_atom": 6.5}]}, "measured": ["The measured magnetic order is ferromagnetic, on a powder (quoted by Ren and Xiang, Nanomaterials, 2023).", "A real order can be non-collinear, or repeat over a longer distance than any of the few arrangements that are calculated.", "Measured on VAg(PSe3)2 (C2): saturation moment per atom 0.15 μB (isothermal magnetization)."], "ground_state": {"method": "r²SCAN+rVV10", "program": "dft", "energy_above_hull_meV_per_atom": 0}, "notes_on_the_results": {"notes": ["By their coarse meshes of k-points, the list's energies can be several meV off.", "The runs in the list of orders had another structure, spin state or filling of the orbitals than the ground state, so their energies don't measure the coupling of its spins.", "The crystal's relaxation began in space group C2 with 10 atoms in the primitive cell, and didn't keep that symmetry.", "The magnetic order is undecided, since an order that lay near or below parallel spins in rougher runs has no final run on this structure. The values are for the lowest that has one.", "This is the lowest state found from eight collinear starts. The list's distances and energies, per V, are from rougher runs with fewer k-points, on the structure to which parallel spins first relaxed. With the two compared states relaxed and with the full k-points, the best other state lies 2.9 meV per V higher. The best other state turns over less often than the simplest orders do, as with two layers up and two down. Against parallel spins, one of the simplest lies at +51 meV per V with the full k-points, and any that had only a rougher run may lie lower. The list leaves out further states, from +3.5 up.", "Parallel spins gain 51 meV per V by a distortion that changes the crystal's symmetry, to which an opposed order led.", "Another order, which lay 0.8 meV per V above parallel spins in the rougher runs, has no final run on this state's structure. So their lead may be smaller."]}}